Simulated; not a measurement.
{"formula": "Al3O3N", "space_group": "Pnma", "property": "effective masses", "method": {"name": "r²SCAN without spin–orbit coupling or phonons, as the bare bands' conductivity masses, averaged over each edge's carriers at 300 K", "program": "The DFT code and BoltzTraP2 26.3.1", "known_error": "In our tests against HSE06 with spin–orbit coupling, r²SCAN's mean masses were 8% off for the electrons of 12 semiconductors and 13% off for the holes of nine, which were mostly too light."}, "notes": ["A carrier's mass is the harmonic mean over directions.", "The distance to the next band is the least at one k-point, among the states within 0.1 eV of the edge.", "The remaining notes are on the crystal's structure and ground state.", "The gap in r²SCAN is typically 20 to 30% too narrow, by our tests."], "values": {"electron_mass_mₑ": 0.39, "electron_masses_by_direction_mₑ": {"along c": 0.37, "along b": 0.38, "along a": 0.41}, "electron_density_of_states_mass_mₑ": 0.38, "effective_density_of_conduction_states_at_300_K_per_cm3": 5.9e+18, "conduction_bottom_at": "Γ", "distance_to_the_next_conduction_band_eV": 1.34, "hole_mass_mₑ": 1.7, "hole_masses_by_direction_mₑ": {"along b": 0.75, "along c": 3.0, "along a": 10}, "hole_density_of_states_mass_mₑ": 2.8, "effective_density_of_valence_states_at_300_K_per_cm3": 1.2e+20, "valence_top_at": "Γ", "distance_to_the_next_valence_band_eV": 0.03}, "structure": {"cell": {"a": 5.66, "b": 5.612, "c": 7.997}, "sites": [["Al", "4a", 0, 0, 0], ["Al", "4c", 0.007, 0.25, 0.3822], ["Al", "4c", 0.25, 0.25, 0.7429], ["O", "4c", 0.2405, 0.25, 0.9875], ["O", "8d", 0.0017, 0.0135, 0.7539], ["N", "4c", 0.2729, 0.25, 0.5084]], "relaxed_in": "r²SCAN", "starting_structure": "a calculated one from the Alexandria database"}, "ground_state": {"method": "r²SCAN", "program": "dft", "energy_above_hull_meV_per_atom": 53, "magnetic_order": "none"}, "run_times": {"this_property": ["r²SCAN single point with band energies, 6 runs (28 atoms, 36 k-points): from 5 s (bands at 50 k-points) to 29 s (bands at 249 k-points) on 16 vCPUs, summing to 1.8 min.", "BoltzTraP2, band interpolation and Boltzmann transport (28 atoms, 8 bands, 471 irreducible k-points): 12 s on 4 vCPUs (AMD EPYC).", "Together these used 29 vCPU-minutes."]}}